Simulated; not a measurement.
{"formula": "Ca2Rh4ZnGa3", "space_group": "P-4m2", "property": "plasma frequency and Fermi velocity", "method": {"name": "r²SCAN", "program": "The DFT code and BoltzTraP2 26.3.1", "known_error": "In our tests on 28 metals, its plasma frequencies missed the measured ones by 13% in the median and were mostly too high, most of all in the magnets Fe and FeSn, at 1.7 and 2.6 times the measured."}, "notes": ["BoltzTraP2 interpolated the bands from 288 irreducible k-points. The sums over the Fermi surface are at 300 K, without spin–orbit coupling. The plasma frequency is Drude's, unscreened. All electrons are taken to have one mean free path λ, which isn't calculated. Correlations that make electrons heavier are left out."], "values": {"plasma_frequency_eV": 3.59, "rms_fermi_velocity_1e5_m_per_s": 5.29, "resistivity_times_mean_free_path_1e-16_ohm_m2": 21.0, "lowest_plasma_frequency_eV": 2.94, "highest_plasma_frequency_eV": 3.88, "resistivity_times_mean_free_path_along_best_axis_1e-16_ohm_m2": 18.3, "resistivity_times_mean_free_path_along_worst_axis_1e-16_ohm_m2": 29.9}, "structure": {"cell": {"a": 4.272, "c": 9.841}, "sites": [["Ca", "2g", 0, 0.5, 0.2407], ["Rh", "1a", 0, 0, 0], ["Rh", "1b", 0.5, 0.5, 0], ["Rh", "2g", 0, 0.5, 0.6265], ["Zn", "1c", 0.5, 0.5, 0.5], ["Ga", "1d", 0, 0, 0.5], ["Ga", "2g", 0, 0.5, 0.8755]], "relaxed_in": "r²SCAN", "starting_structure": "a calculated one from the Alexandria database"}, "ground_state": {"method": "r²SCAN", "program": "dft", "energy_above_hull_meV_per_atom": 28, "magnetic_order": "none"}, "notes_on_the_results": {"notes": ["The plasma frequency is 3.88 eV in the ab plane and 2.94 along c, with a root mean square of 3.59. On their own k-mesh, these sums have 0.32 states per eV and atom at the Fermi level.", "The resistivity times λ is 18.3 × 10⁻¹⁶ Ω m² in the ab plane and 29.9 along c, with a harmonic mean of 21.0."]}, "run_times": {"this_property": ["r²SCAN single point with band energies (10 atoms, 256 k-points, bands at 50 k-points): 23 s on 4 vCPUs (AMD EPYC).", "r²SCAN single point with band energies, 4 runs (10 atoms, 256 k-points): from 17 s (bands at 126 k-points) to 29 s (bands at 320 k-points) on 16 vCPUs (AMD EPYC), summing to 89 s.", "BoltzTraP2, band interpolation and Boltzmann transport, 3 runs (10 atoms, 6 bands): from 4 s (50 irreducible k-points) to 4 s (288 irreducible k-points) on 4 vCPUs (AMD EPYC), summing to 12 s.", "Together these used 26 vCPU-minutes."]}}